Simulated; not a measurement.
{"formula": "NdRhO3", "space_group": "Pnma", "property": "effective masses", "method": {"name": "r²SCAN without spin–orbit coupling or phonons, as the bare bands' conductivity masses, averaged over each edge's carriers at 300 K", "program": "Our DFT code and BoltzTraP2 26.3.1", "known_error": "We have no test on the edges of a gap that may lie between d levels, whose masses depend strongly on the functional."}, "notes": ["A carrier's mass is the harmonic mean over directions.", "The distance to the next band is the least at one k-point, among the states within 0.1 eV of the edge.", "Real 4f levels, which are left out, can lie within the gap, and then take the place of a band edge.", "Values are capped at 50 mₑ. A heavier mass is only rough, and the interpolation's noise can make it far too light.", "The remaining notes are on the crystal's structure and ground state.", "Nd is calculated as trivalent, with its 4f electrons held in the core, so their moment and levels are left out. Its PAW file is pslibrary's, regenerated with an added f projector that was set by agreement with VASP."], "caution": "Some of these results are doubtful; see the notes after them.", "structure": {"cell": {"a": 5.825, "b": 7.792, "c": 5.367}, "sites": [["Nd", "4c", 0.0759, 0.25, 0.4755], ["Rh", "4a", 0, 0, 0], ["O", "4c", 0.4667, 0.25, 0.6086], ["O", "8d", 0.1965, 0.5525, 0.6859]], "relaxed_in": "r²SCAN", "starting_structure": "a measured one from the Crystallography Open Database"}, "values": {"electron_mass_mₑ": 2.4, "electron_masses_by_direction_mₑ": {"along a": 1.6, "along c": 1.6, "along b": "over 50"}, "electron_density_of_states_mass_mₑ": 5.9, "effective_density_of_conduction_states_at_300_K_per_cm3": 3.6e+20, "conduction_bottom_at": "Γ", "distance_to_the_next_conduction_band_eV": 0.0, "hole_mass_mₑ": 2.1, "hole_masses_by_direction_mₑ": {"along b": 1.3, "along a": 2.8, "along c": 3.1}, "hole_density_of_states_mass_mₑ": 2.0, "effective_density_of_valence_states_at_300_K_per_cm3": 7.2e+19, "valence_top_at": "Γ", "distance_to_the_next_valence_band_eV": 0.17}, "ground_state": {"method": "r²SCAN", "program": "our DFT code", "energy_above_hull_meV_per_atom": 0, "magnetic_order_without_4f_moments": "none"}, "notes_on_the_results": {"notes": ["Electrons, whose edge lies at Γ: 1.55 mₑ along a, 1.64 along c and 99 along b, with a harmonic mean of 2.37. Their density-of-states mass, with all bands and valleys, is 5.94 mₑ. At the edge's own wavevector, the next band lies 0.01 eV higher. Among the states within 0.1 eV of the edge, that vertical distance falls to zero.", "The gap of these bands, 0.91 eV, is well under HSE06's, 2.27, but HSE06 can overstate the gaps of such compounds, so either may be the nearer.", "The remaining notes are on the crystal's structure and ground state.", "In our tests on compounds of Rh, Ir, Pd, Pt or Au with oxygen or a halogen, so narrow a gap in r²SCAN was typically 45 to 65% narrower than HSE06's, which may itself be too wide."]}, "run_times": {"this_property": ["Our DFT code, r²SCAN single point with band energies, 5 runs (20 atoms, 96 k-points): from 11 s (bands at 54 k-points) to 20 s (bands at 278 k-points) on 16 vCPUs (AMD EPYC), summing to 82 s.", "Our DFT code, r²SCAN single point with band energies (20 atoms, 96 k-points, bands at 1 k-point): 21 s on 4 vCPUs (AMD EPYC).", "BoltzTraP2, band interpolation and Boltzmann transport (20 atoms, 8 bands, 556 irreducible k-points): 5 s on 4 vCPUs (Intel Xeon).", "Together these used 24 vCPU-minutes."]}}